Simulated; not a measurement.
{"formula": "Gd2NBr3", "space_group": "P-1", "property": "Bader charges", "method": {"name": "r²SCAN+rVV10, with Bader's analysis of the density", "program": "our DFT code", "known_error": "In our tests on over 100 crystals, our DFT code's and VASP's mean charges of an element differed by 0.01 e in the median, and by about 0.3 e at most, in perchlorates, where our DFT code's match a calculation with all the electrons."}, "notes": ["Sites are numbered by element in the order of the structure's list, and are given only where an element's atoms differ by 0.05 e or more.", "A Bader charge is not an oxidation state: in a salt it's usually smaller, and in an alloy it also counts how the atoms share the space.", "Our own script averages the atoms' charges, and gives any maximum of the density on a bond between two like atoms of a non-metal or metalloid to those atoms.", "The remaining notes are on the crystal's structure and ground state.", "The gap of a halide in r²SCAN+rVV10 is typically 25 to 35% too narrow, by our tests.", "r²SCAN+rVV10 can choose the wrong magnetic order, or give one to a crystal that really has none."], "caution": "The crystal's structure or ground state is in some doubt; see the notes after the results.", "structure": {"cell": {"a": 8.231, "b": 8.338, "c": 10.264, "alpha": 107.25, "beta": 103.84, "gamma": 99.24}, "sites": [["Gd", "2i", 0.0725, 0.4182, 0.3566], ["Gd", "2i", 0.2002, 0.2571, 0.6742], ["Gd", "2i", 0.3443, 0.5789, 0.0596], ["Gd", "2i", 0.4073, 0.6601, 0.7291], ["N", "2i", 0.1529, 0.4773, 0.5934], ["N", "2i", 0.4023, 0.4721, 0.8521], ["Br", "2i", 0.035, 0.6394, 0.1731], ["Br", "2i", 0.0731, 0.0698, 0.3629], ["Br", "2i", 0.2237, 0.8167, 0.9113], ["Br", "2i", 0.2255, 0.2558, 0.1122], ["Br", "2i", 0.4291, 0.656, 0.4364], ["Br", "2i", 0.4546, 0.0547, 0.7418]], "relaxed_in": "r²SCAN+rVV10", "starting_structure": "a measured one from the Crystallography Open Database"}, "values": {"mean_charges_e": {"Gd": 1.94, "N": -1.71, "Br": -0.73}, "charges_of_unlike_sites_e": {"Br1": -0.72, "Br2": -0.73, "Br3": -0.7, "Br4": -0.72, "Br5": -0.76, "Br6": -0.74}, "mean_basin_volumes_Å3": {"Gd": 17.1, "N": 16.2, "Br": 35.8}}, "ground_state": {"method": "r²SCAN+rVV10", "program": "our DFT code", "energy_above_hull_meV_per_atom": 0, "magnetic_order": "ferrimagnetic", "kind_of_order_is_decided_in_this_method": false}, "notes_on_the_results": {"notes": ["The remaining notes are on the crystal's structure and ground state.", "The magnetic order is undecided, since the lowest states are too close to rank with confidence. Its opposed Gd moments are equal, as in an antiferromagnet, and it counts as ferrimagnetic only because no symmetry relates their sites."]}, "run_times": {"this_property": ["Our DFT code, r²SCAN+rVV10 single point with Bader charges (24 atoms, 80 k-points, spin-polarised): 2.9 min on 16 vCPUs (AMD EPYC)."]}}